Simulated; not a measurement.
{"formula": "Sm3AuO6", "space_group": "P-1", "property": "phonon spectrum", "method": {"name": "harmonic phonons by finite displacements in r²SCAN", "program": "Our DFT code for the forces and phonopy 4.13 for the interpolation, with our own scripts for the force constants and sums", "known_error": "In our tests of r²SCAN, 11 of 136 crystals with a measured structure had an imaginary mode, and in 7 crystals whose lowest mode was at 20i to 73i cm⁻¹, VASP's lay within 9 cm⁻¹ of it."}, "notes": ["The force constants are from frozen waves at 8 distinct wavevectors, on a superlattice that is at least 7 Å across.", "The LO–TO splitting is from Born charges and ε∞ found by perturbation theory in our DFT code with r²SCAN.", "The optical frequencies at Γ are without the shift of the longitudinal modes.", "The zone's boundary is listed only where a wave doubles the cell.", "The dispersion's lines are in the reciprocal axes of the conventional cell, and run from Γ up to the wave that doubles the primitive cell. A point with * is interpolated, which is least sure for the lowest branches, and can make a real mode imaginary. At ζ = 0 the longitudinal modes have their shift for that direction. On a superlattice under 10 Å across, a low mode with * can be off by half or more, as one was in our test of HfVGe.", "A negative frequency is an imaginary one.", "Wavevectors q are in the reciprocal axes of the conventional cell.", "Our tests of these vibrations against measurement had no crystal with a partly filled 4f shell in the core.", "The values leave out spin–orbit coupling.", "The remaining notes are on the crystal's structure and ground state.", "Sm is calculated as trivalent, with its 4f electrons held in the core, so their moment and levels are left out. Its PAW file is pslibrary's, regenerated with an added f projector that was set by agreement with VASP.", "Sm's empty 4f level may really lie below the conduction band, and narrow the gap.", "The gap in r²SCAN is usually too narrow, unless a real 4f level lies inside it.", "The ground state's values with spin–orbit coupling are our DFT code's without it, plus the changes that VASP finds in r²SCAN, since our DFT code can't add it with our PAW files that hold 4f electrons in the core."], "caution": "Some of these results are doubtful; see the notes after them.", "structure": {"cell": {"a": 3.727, "b": 5.629, "c": 7.073, "alpha": 90.74, "beta": 103.02, "gamma": 91.11}, "sites": [["Sm", "1a", 0, 0, 0], ["Sm", "2i", 0.3896, 0.471, 0.7335], ["Au", "1b", 0, 0, 0.5], ["O", "2i", 0.1293, 0.7923, 0.2954], ["O", "2i", 0.1555, 0.3003, 0.3835], ["O", "2i", 0.4834, 0.7443, 0.9792]], "relaxed_in": "r²SCAN", "starting_structure": "a measured one from the Crystallography Open Database"}, "values": {"has_imaginary_modes": true, "most_imaginary_frequency_cm-1": -31, "most_imaginary_at": "q = (1/2, 0, 1/2)", "highest_frequency_cm-1": 670, "optical_frequencies_at_gamma_cm-1": [66, 99, 111, 122, 125, 134, 151, 190, 205, 240, 288, 290, 306, 316, 343, 359, 372, 378, 398, 403, 422, 459, 547, 565, 594, 624, 638], "highest_longitudinal_frequency_at_gamma_cm-1": 670, "frequencies_at_zone_boundary_cm-1": {"q = (1/2, 0, 1/2)": [-31, 94, 104, 113, 117, 122, 130, 139, 142, 179, 199, 211, 226, 293, 298, 323, 326, 340, 346, 376, 392, 414, 414, 469, 511, 526, 563, 579, 613, 630], "q = (1/2, 1/2, 1/2)": [12, 93, 99, 107, 114, 120, 133, 136, 160, 183, 193, 198, 220, 292, 305, 305, 356, 366, 369, 382, 403, 408, 428, 460, 500, 504, 560, 593, 600, 621], "q = (1/2, 0, 0)": [16, 100, 103, 106, 114, 124, 126, 144, 145, 180, 186, 221, 230, 259, 291, 321, 328, 334, 354, 388, 402, 403, 429, 492, 503, 526, 562, 581, 591, 636], "q = (0, 1/2, 1/2)": [19, 77, 93, 97, 107, 109, 113, 126, 146, 160, 162, 186, 235, 268, 306, 323, 350, 360, 367, 375, 393, 414, 414, 435, 495, 521, 582, 619, 626, 649], "q = (1/2, 1/2, 0)": [44, 82, 93, 105, 117, 122, 122, 154, 158, 186, 190, 199, 215, 284, 291, 313, 357, 371, 375, 394, 395, 416, 421, 481, 493, 508, 551, 591, 592, 623], "q = (0, 1/2, 0)": [46, 74, 74, 87, 91, 108, 114, 124, 149, 162, 165, 206, 209, 270, 295, 314, 353, 367, 375, 383, 393, 398, 405, 456, 482, 557, 558, 621, 628, 655], "q = (0, 0, 1/2)": [48, 61, 62, 63, 78, 106, 118, 132, 132, 167, 191, 197, 249, 287, 304, 310, 321, 336, 359, 369, 383, 400, 410, 435, 543, 558, 578, 590, 636, 654]}, "dispersion_cm-1": {"(ζ, 0, 0)": {"ζ = 0": [0, 0, 0, 66, 106, 111, 122, 125, 134, 152, 190, 206, 240, 290, 291, 309, 343, 354, 372, 378, 398, 399, 422, 452, 496, 547, 565, 594, 638, 640], "ζ = 1/4*": [42, 57, 66, 94, 119, 126, 128, 139, 140, 166, 185, 200, 236, 282, 294, 308, 323, 343, 355, 383, 400, 412, 429, 477, 495, 548, 556, 583, 614, 642], "ζ = 1/2": [16, 100, 103, 106, 114, 124, 126, 144, 145, 180, 186, 221, 230, 259, 291, 321, 328, 334, 354, 388, 402, 403, 429, 492, 503, 526, 562, 581, 591, 636]}, "(0, ζ, 0)": {"ζ = 0": [0, 0, 0, 78, 99, 111, 122, 125, 135, 154, 190, 208, 240, 288, 290, 311, 343, 347, 360, 372, 386, 398, 422, 443, 473, 565, 594, 622, 638, 650], "ζ = 1/4*": [35, 41, 65, 85, 99, 109, 114, 125, 131, 157, 187, 207, 223, 277, 301, 307, 348, 364, 366, 376, 387, 401, 410, 451, 473, 557, 580, 626, 633, 652], "ζ = 1/2": [46, 74, 74, 87, 91, 108, 114, 124, 149, 162, 165, 206, 209, 270, 295, 314, 353, 367, 375, 383, 393, 398, 405, 456, 482, 557, 558, 621, 628, 655]}, "(0, 0, ζ)": {"ζ = 0": [0, 0, 0, 77, 99, 111, 125, 125, 140, 161, 190, 205, 240, 290, 306, 315, 324, 343, 372, 374, 380, 398, 409, 422, 541, 565, 567, 594, 638, 651], "ζ = 1/4*": [29, 34, 51, 74, 88, 105, 118, 124, 152, 165, 180, 206, 243, 295, 305, 306, 319, 346, 360, 373, 381, 401, 407, 430, 542, 561, 573, 592, 637, 652], "ζ = 1/2": [48, 61, 62, 63, 78, 106, 118, 132, 132, 167, 191, 197, 249, 287, 304, 310, 321, 336, 359, 369, 383, 400, 410, 435, 543, 558, 578, 590, 636, 654]}}, "density_of_states": {"bin_width_cm-1": 40, "percent_of_modes": [2, 4, 13, 11, 8, 4, 2, 7, 8, 9, 7, 3, 4, 3, 5, 6, 2], "percent_imaginary": 0.7}, "mean_frequency_cm-1": null, "zero_point_energy_meV_per_atom": null, "vibrational_entropy_J_per_K_mol_atoms": null, "isochoric_heat_capacity_J_per_K_mol_atoms": null}, "ground_state": {"method": "r²SCAN", "program": "our DFT code", "energy_above_hull_meV_per_atom": 0, "magnetic_order_without_4f_moments": "none"}, "notes_on_the_results": {"notes": ["There are imaginary modes at 1 of the 8 wavevectors that were calculated. The lowest calculated mode is 31i cm⁻¹ at q = (1/2, 0, 1/2). It has 86% of its kinetic energy on Sm and 14% on O. Sm moves furthest. So the crystal would distort at 0 K, unless zero-point motion prevents it. Heat can make such a structure stable, which harmonic phonons can't show.", "The sums over the modes don't count as values, since they need every mode to be real. With every imaginary mode, which is 0.7% of all, taken as a real one of the same size, the sums over the zone give a mean frequency of 305 cm⁻¹, a zero-point energy of 56.8 meV per atom, and at 298 K an entropy of 23.8 and a heat capacity of 20.2 J/(K·mol of atoms). The lowest gap in the spectrum runs from 251 to 259 cm⁻¹."]}, "run_times": {"this_property": ["Our DFT code, r²SCAN single point, 37 runs (10 atoms, 192 k-points): 25 to 30 s each on 4 vCPUs (AMD EPYC), summing to 18 min.", "Our DFT code, r²SCAN single point, 114 runs (20 atoms, 96 k-points): 17 to 37 s each on 16 vCPUs, summing to 42 min.", "Our DFT code, r²SCAN DFPT permittivity and Born charges with their ground state (10 atoms, 108 k-points, 192-point k-mesh for the field's response in a reduced basis, 648-point k-mesh for the sum of the electric susceptibility): 1.9 min on 16 vCPUs (AMD EPYC).", "phonopy, phonon spectrum and thermal properties from given force constants (10 atoms): 4 s on 4 vCPUs (AMD EPYC).", "phonopy, phonon density of states from given force constants (10 atoms): 3 s on 4 vCPUs (AMD EPYC).", "phonopy, phonon dispersion from given force constants (10 atoms): 2 s on 4 vCPUs (AMD EPYC).", "Together these used 13 vCPU-hours."]}}